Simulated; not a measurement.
{"formula": "C4H10Cl2FeN2", "space_group": "C2/c", "property": "magnetic ground state among collinear orders", "method": {"name": "r²SCAN+rVV10", "program": "dft", "known_error": "On insulators without a U in our tests, it told rightly whether a magnet has a net moment or is an antiferromagnet in 124 of 135, missed measured ordered moments by 0.4 μB on average, and gave an order to 9 of 22 that really have none. Its competing phases and elements may have used one too. Put on one zero, their energies agreed within 0.13 meV per atom in nine of ten, but about one magnetic run in fifty ended in another state."}, "notes": ["The moments are spins alone, and a site's is that within a sphere whose radius is about 0.4 of its atom's shortest bond.", "Without a U, the gap in r²SCAN+rVV10 of a compound with moments on an open d shell can be several times too narrow."], "caution": "Some of these results are doubtful; see the notes after them.", "structure": {"cell": {"a": 9.336, "b": 12.829, "c": 6.363, "beta": 91.49}, "sites": [["N", "8f", 0.1484, 0.1703, 0.4277], ["H", "8f", -0.0072, 0.2768, 0.5236], ["H", "8f", 0.1078, 0.3226, 0.326], ["H", "8f", 0.145, 0.1307, 0.5675], ["H", "8f", 0.168, 0.41, 0.6646], ["H", "8f", 0.1969, 0.2874, 0.7862], ["Fe", "4e", 0, 0.072, 0.25], ["C", "8f", 0.1035, 0.2783, 0.4724], ["C", "8f", 0.2008, 0.3296, 0.6375], ["Cl", "8f", 0.1475, 0.0721, 0.9266]], "relaxed_in": "r²SCAN+rVV10", "starting_structure": "a measured one from the Crystallography Open Database"}, "values": {"magnetic_order": "ferromagnetic", "kind_of_order_is_decided_in_this_method": false, "net_moment_μB_per_formula_unit": 4.0, "magnetisation_T": 0.24, "site_moments_μB": {"Fe": 3.42, "Cl": 0.07}, "list_of_orders_from_another_structure_or_filling": [{"order": "spins opposed in half of the Fe–Fe pairs at 3.70 Å and all at 7.26 Å", "energy_meV_per_magnetic_atom": -3.2}, {"order": "spins opposed in half of the Fe–Fe pairs at 3.70 Å and half at 7.26 Å", "energy_meV_per_magnetic_atom": -3.1}, {"order": "spins opposed in half of the Fe–Fe pairs at 3.70 Å and none at 7.26 Å", "energy_meV_per_magnetic_atom": -3.1}, {"order": "spins opposed in all of the Fe–Fe pairs at 3.70 Å and all at 7.26 Å", "energy_meV_per_magnetic_atom": -1.9}, {"order": "parallel spins", "energy_meV_per_magnetic_atom": 0}]}, "ground_state": {"method": "r²SCAN+rVV10", "program": "dft", "energy_above_hull_meV_per_atom": 138}, "notes_on_the_results": {"notes": ["By their coarse meshes of k-points, the list's energies can be several meV off.", "The runs in the list of orders had another structure, spin state or filling of the orbitals than the ground state, so their energies don't measure the coupling of its spins.", "The magnetic order is undecided, since an order that lay near or below parallel spins in rougher runs has no final run on this structure. The values are for the lowest that has one.", "This is the lowest state found from ten collinear starts. The list's distances and energies, per Fe, are from rougher runs with fewer k-points, on the structure to which parallel spins first relaxed. With the two compared states relaxed and with the full k-points, the best other state lies 1.1 meV per Fe higher. The list leaves out further states, from −1.8 up.", "Parallel spins gain 42 meV per Fe by a distortion that changes the crystal's symmetry, to which an opposed order led.", "Another order, which lay 3.1 meV per Fe below parallel spins in the rougher runs, has no final run on this state's structure. So their lead may be smaller."]}}